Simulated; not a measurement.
{"formula": "HfZr2Sb2", "space_group": "P4/mbm", "property": "orbital make-up of the electronic states", "method": {"name": "r²SCAN, with Löwdin's projections of the states", "program": "our DFT code", "known_error": "In our tests on 61 crystals, our DFT code and VASP agreed within 0.05 eV on a centre and 1 point on a share nine times in ten, but another choice of orbitals often changes a share by 10 to 60% of itself, and typically moves a centre by 0.1 eV, or by 0.3 for an early metal's d and 0.7 for a metal's p."}, "notes": ["Our DFT code projects the states on free atoms' orbitals, made orthogonal by Löwdin's method, and our own script averages over energy, so counts and shares are approximate.", "A shell's centre is the mean energy of the middle 80% of its filled states, over all its element's atoms, and its marks are the means around their 10% and 90% points. Its count includes its share of the bonds, so a formally empty shell has one too.", "Energies are from the Fermi level, and states are counted down to −17 eV. A shell may have gaps between its marks, so its centre is a mean and needn't be a level. Weight in a distant band can pull a mark far out, and the centre too.", "Densities of states are of both spins, and are converged to about 5%, except beside narrow peaks and in dips. Those at the Fermi level are averaged over about 0.1 eV, so beside a steep edge they take in its tail.", "The rest of the states lies in shells that aren't named, such as most elements' outer s, or in no orbital, as between the atoms. Most metals' empty p shells aren't projected on, so their neighbours' counts and shares take in part of that weight.", "These states are calculated without spin–orbit coupling, which would split Hf 5d and Sb 5p."], "structure": {"cell": {"a": 7.682, "c": 3.81}, "sites": [["Hf", "2a", 0, 0, 0], ["Zr", "4h", 0.1533, 0.6533, 0.5], ["Sb", "4g", 0.3539, 0.8539, 0]], "relaxed_in": "r²SCAN", "starting_structure": "a calculated one from the Alexandria database"}, "values": {"filled_shells": {"Hf 5d": {"electrons_per_atom": 3.1, "centre_eV": -2.01, "lower_mark_eV": -6.0, "upper_mark_eV": -0.5}, "Zr 4d": {"electrons_per_atom": 3.3, "centre_eV": -2.41, "lower_mark_eV": -6.6, "upper_mark_eV": -0.6}, "Sb 5s": {"electrons_per_atom": 1.4, "centre_eV": -10.7, "lower_mark_eV": -11.8, "upper_mark_eV": -8.2}, "Sb 5p": {"electrons_per_atom": 3.5, "centre_eV": -4.1, "lower_mark_eV": -5.9, "upper_mark_eV": -2.1}}, "states_at_the_fermi_level_per_eV_per_atom": 0.44, "mean_states_per_eV_per_atom_in_ranges_from_the_fermi_level": {"−1.5 to 0 eV": 0.59, "−0.3 to 0 eV": 0.37, "0 to 0.3 eV": 0.62, "0 to 1.5 eV": 0.77}, "shares_at_the_fermi_level_percent": {"Zr 4d": 49, "Hf 5d": 36, "Sb 5p": 7, "Sb 5s": 1, "the rest": 7}, "states_at_the_fermi_level_per_eV_per_atom_of_its_element": {"Hf 5d": 0.8, "Zr 4d": 0.54, "Sb 5s": 0.009, "Sb 5p": 0.073}}, "ground_state": {"method": "r²SCAN", "program": "our DFT code", "energy_above_hull_meV_per_atom": 69, "magnetic_order": "none"}, "notes_on_the_results": {"notes": ["Within 1.5 eV of the Fermi level the density of states, per eV and atom and averaged over about 0.1 eV, is highest (1.21) at −1.05 eV. It stays above half of that from −1.18 to −0.68 eV. Within 1.5 eV of the Fermi level it is lowest (0.29) at −1.30 eV."]}, "run_times": {"this_property": ["Our DFT code, r²SCAN single point with density of states (10 atoms, 225 k-points, 1,377-point k-mesh for the density of states): 30 s on 16 vCPUs (Intel Xeon)."]}}